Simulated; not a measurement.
{"formula": "KN3O4", "space_group": "P2_1/c", "property": "band gap under pressure", "method": {"name": "r²SCAN, from cells of slightly less and more volume with the shape and atoms relaxed, at 0 K", "program": "dft", "known_error": "In our tests of r²SCAN on nine mostly stiff crystals without moments, the gap's dE/d ln V was on average 1.0 eV from the measured one and its dE/dP 7 meV per GPa, though a soft crystal's error per GPa can be many times that."}, "notes": ["The remaining notes are on the crystal's structure and ground state.", "The gap in r²SCAN is typically 20 to 30% too narrow, by our tests."], "caution": "Some of these results are doubtful; see the notes after them.", "values": {"gap_slope_with_pressure_meV_per_GPa": -13.8, "gap_slope_with_log_volume_eV": 0.25, "least_direct_gap_slope_with_log_volume_eV": 0.28, "hydrostatic_bulk_modulus_GPa": 18.2}, "structure": {"cell": {"a": 6.629, "b": 9.067, "c": 9.146, "beta": 128.62}, "sites": [["K", "4e", 0.0239, 0.1544, 0.1664], ["N", "4e", 0.353, 0.1241, 0.5946], ["N", "4e", 0.3802, 0.0401, 0.7315], ["N", "4e", 0.4235, 0.6596, 0.8723], ["O", "4e", 0.1842, 0.0411, 0.7194], ["O", "4e", 0.2081, 0.6603, 0.7162], ["O", "4e", 0.4294, 0.036, 0.1559], ["O", "4e", 0.455, 0.7018, 0.0145]], "relaxed_in": "r²SCAN", "starting_structure": "a measured one from the Crystallography Open Database"}, "ground_state": {"method": "r²SCAN", "program": "dft", "energy_above_hull_meV_per_atom": 251, "band_gap_eV": 3.36, "magnetic_order": "none"}, "notes_on_the_results": {"notes": ["With 2% less and more volume (steps of 0.02 in ln V), and the shape and atoms relaxed, the pressure changes by +0.39 and −0.34 GPa, which is a bulk modulus of 18.2 GPa. Each 1% of volume changes a by 0.19%, b by 0.51% and c by 0.31%, and the angles too.", "The r²SCAN gap changes by −5 meV when squeezed and by +5 meV when stretched, so dE/d ln V is 0.25 eV and dE/dP is −13.8 meV per GPa.", "The least direct gap changes by −6 meV when squeezed and by +5 meV when stretched, so its dE/d ln V is 0.28 eV and its dE/dP is −15.2 meV per GPa.", "A slope of under 1 eV in the volume is within the method's error, so even its sign is unsure."]}, "run_times": {"this_property": ["r²SCAN relaxation in a fixed cell, 7 runs (32 atoms, 90 k-points): from 38 s (3 steps) to 73 s (9 steps) on 16 vCPUs (Intel Xeon), summing to 6.9 min.", "r²SCAN single point with band energies, 3 runs (32 atoms, 24 k-points, bands at 39 k-points): 10 to 17 s each on 16 vCPUs (Intel Xeon), summing to 44 s.", "Together these used 2.0 vCPU-hours."]}}